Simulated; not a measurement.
{"formula": "CsCdScO3", "space_group": "Cmcm", "property": "orbital make-up of the electronic states", "method": {"name": "r²SCAN, with Löwdin's projections of the states", "program": "our DFT code", "known_error": "In our tests on 61 crystals, our DFT code and VASP agreed within 0.05 eV on a centre and 1 point on a share nine times in ten, but another choice of orbitals often changes a share by 10 to 60% of itself, and typically moves a centre by 0.1 eV, or by 0.3 for an early metal's d and 0.7 for a metal's p."}, "notes": ["Our DFT code projects the states on free atoms' orbitals, made orthogonal by Löwdin's method, and our own script averages over energy, so counts and shares are approximate.", "A shell's centre is the mean energy of the middle 80% of its filled states, over all its element's atoms, and its marks are the means around their 10% and 90% points. Its count includes its share of the bonds, so a formally empty shell has one too.", "What a shell has below the lowest energy that is counted, as in the 2s bands of N, O and F, is left out, so its count can be short.", "In our tests against measurement (in arXiv:1505.05245 and arXiv:2007.11150), r²SCAN put the d states of Zn and Cd 1.6 to 3.2 eV too high.", "Energies are from the valence-band top, and states are counted down to −12 eV, or −17 for Cs 5p and Cd 4d. A shell may have gaps between its marks, so its centre is a mean and needn't be a level. Weight in a distant band can pull a mark far out, and the centre too.", "The shares of the highest filled and the lowest empty state are means over any states that are degenerate with them. Those within 0.3 eV can differ, since a flatter band nearby can outweigh that state.", "The empty d shell of Cs isn't projected on, so the other atoms' shares take in part of that weight.", "The d shell of Sc is wide enough to take in part of the neighbours' states, so its weight in the filled states can be too high.", "These states are calculated without spin–orbit coupling, which would split Cs 5p.", "The remaining notes are on the crystal's structure and ground state.", "The gap in r²SCAN is typically 20 to 30% too narrow, by our tests."], "caution": "Some of these results are doubtful; see the notes after them.", "values": {"filled_shells": {"Cs 5p": {"electrons_per_atom": 5.9, "centre_eV": -7.01, "lower_mark_eV": -7.5, "upper_mark_eV": -5.6}, "Cd 4d": {"electrons_per_atom": 10.0, "centre_eV": -6.59, "lower_mark_eV": -7.1, "upper_mark_eV": -5.5}, "Sc 3d": {"electrons_per_atom": 1.3, "centre_eV": -1.93, "lower_mark_eV": -4.6, "upper_mark_eV": -0.7}, "O 2p": {"electrons_per_atom": 5.2, "centre_eV": -1.5, "lower_mark_eV": -3.7, "upper_mark_eV": -0.4}}, "shares_within_0.3_eV_of_the_valence_band_top_percent": {"O 2p": 90, "Cd 4d": 3, "Sc 3d": 1, "the rest": 6}, "shares_within_0.3_eV_of_the_conduction_band_bottom_percent": {"Sc 3d": 8, "O 2p": 8, "the rest": 84}, "shares_of_the_highest_filled_state_percent": {"O 2p": 91, "Cd 4d": 3, "the rest": 6}, "shares_of_the_lowest_empty_state_percent": {"O 2p": 6, "Sc 3d": 6, "the rest": 87}}, "structure": {"cell": {"a": 5.956, "b": 11.176, "c": 5.93}, "sites": [["Cs", "4c", 0, 0.2428, 0.25], ["Cd", "4c", 0, 0.926, 0.25], ["Sc", "4c", 0, 0.5587, 0.25], ["O", "4c", 0, 0.7305, 0.25], ["O", "8e", 0.2683, 0, 0]], "relaxed_in": "r²SCAN", "starting_structure": "a calculated one from the Alexandria database"}, "ground_state": {"method": "r²SCAN", "program": "our DFT code", "energy_above_hull_meV_per_atom": 10, "magnetic_order": "none"}, "notes_on_the_results": {"notes": ["The highest energy at which Cs 5p holds most of the states is −6.99 eV, with no empty range between that and the next filled states.", "The rest of the states lies in shells that aren't named, such as most elements' outer s, or in no orbital, as between the atoms. At the conduction-band bottom it is so large that the named shells are a poor description. Most metals' empty p shells aren't projected on, so their neighbours' counts and shares take in part of that weight."]}, "run_times": {"this_property": ["Our DFT code, r²SCAN single point with density of states (12 atoms, 5×5×5 k-mesh, 1,210-point k-mesh for the density of states): 37 s on 16 vCPUs (Intel Xeon)."]}}